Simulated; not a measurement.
{"formula": "BaZnMn2F8", "space_group": "P2/m", "property": "band gap", "method": {"name": "HSE06, without phonons or spin–orbit coupling", "program": "dft"}, "notes": ["Excitations within a partly filled d shell can absorb light far below this gap.", "Coordinates of k are in the reciprocal axes of the conventional cell.", "The remaining notes are on the crystal's structure and ground state.", "r²SCAN+U can choose the wrong magnetic order, or give one to a crystal that really has none."], "structure": {"cell": {"a": 4.843, "b": 7.019, "c": 5.118, "beta": 92.03}, "sites": [["Ba", "1a", 0, 0, 0], ["Zn", "1b", 0, 0.5, 0], ["Mn", "2l", 0.5, 0.2702, 0.5], ["F", "2m", 0.4235, 0, 0.722], ["F", "2n", 0.3256, 0.5, 0.7278], ["F", "4o", 0.1665, 0.2987, 0.238]], "relaxed_in": "r²SCAN+U (U = 1.7 eV on Mn)", "starting_structure": "a calculated one from the Alexandria database"}, "values": {"band_gap_eV": 4.74, "gap_type": "indirect", "valence_top_at": "zone-boundary point k = (0, 0.5, 0.5)", "conduction_bottom_at": "Γ", "least_direct_gap_eV": 4.94, "least_direct_gap_at": "Γ", "sizes_of_the_largest_moments_within_atomic_spheres_μB": {"Mn": 4.23}}, "ground_state": {"method": "r²SCAN+U", "program": "dft", "energy_above_hull_meV_per_atom": 101, "band_gap_eV": 3.57, "magnetic_order": "antiferromagnetic"}, "notes_on_the_results": {"on_the_method": {"known_error": "We have no test on such salts of divalent manganese, and in our tests on ten ionic halides without moments, to which it gave 4 to 6 eV, HSE06 was 1.1 to 2.6 eV narrower than the measured band gap."}}, "run_times": {"this_property": ["HSE06 single point with band energies (12 atoms, 45 k-points, bands at 7 k-points, spin-polarised): 39 s on 16 vCPUs (AMD EPYC)."]}}